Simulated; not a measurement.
{"formula": "C2H12Cl4N6Zn", "space_group": "P-1", "property": "Bader charges", "method": {"name": "r²SCAN+rVV10, with Bader's analysis of the density", "program": "our DFT code", "known_error": "In our tests on over 100 crystals, our DFT code's and VASP's mean charges of an element differed by 0.01 e in the median, and by about 0.3 e at most, in perchlorates, where our DFT code's match a calculation with all the electrons."}, "notes": ["A Bader charge is not an oxidation state: in a salt it's usually smaller, and in an alloy it also counts how the atoms share the space.", "Our own script averages the atoms' charges, and gives any maximum of the density on a bond between two like atoms of a non-metal or metalloid to those atoms.", "The remaining notes are on the crystal's structure and ground state.", "In a crystal of molecules, the gap in r²SCAN+rVV10 was typically 35 to 45% narrower than by G₀W₀ in our tests."], "caution": "The crystal's structure or ground state is in some doubt; see the notes after the results.", "values": {"mean_charges_e": {"Zn": 1.15, "C": 1.85, "N": -1.31, "H": 0.48, "Cl": -0.7}, "mean_basin_volumes_Å3": {"Zn": 12.1, "C": 4.3, "N": 16.8, "H": 3.2, "Cl": 32.7}}, "structure": {"cell": {"a": 6.917, "b": 7.046, "c": 12.306, "alpha": 84.43, "beta": 87.21, "gamma": 76.94}, "sites": [["Zn", "2i", 0.07, 0.3282, 0.2761], ["C", "2i", 0.2667, 0.8134, 0.0182], ["C", "2i", 0.4127, 0.7379, 0.3803], ["N", "2i", 0.2438, 0.7692, 0.4388], ["N", "2i", 0.227, 0.6637, 0.9725], ["N", "2i", 0.2404, 0.9887, 0.9632], ["N", "2i", 0.336, 0.7871, 0.1191], ["N", "2i", 0.4964, 0.5593, 0.3525], ["N", "2i", 0.4962, 0.8869, 0.346], ["H", "2i", 0.1655, 0.6641, 0.4535], ["H", "2i", 0.1762, 0.9071, 0.4539], ["H", "2i", 0.2015, 0.6777, 0.8916], ["H", "2i", 0.2509, 0.5298, 0.0142], ["H", "2i", 0.1901, 1.0086, 0.8862], ["H", "2i", 0.2598, 0.1045, 1.0004], ["H", "2i", 0.337, 0.6593, 0.1641], ["H", "2i", 0.3464, 0.9047, 0.1577], ["H", "2i", 0.3608, 0.1417, 0.6817], ["H", "2i", 0.3691, 0.4643, 0.6867], ["H", "2i", 0.4375, 0.4444, 0.3813], ["H", "2i", 0.4395, 1.0197, 0.3732], ["Cl", "2i", 0.0991, 0.3671, 0.7765], ["Cl", "2i", 0.1441, 0.8701, 0.7177], ["Cl", "2i", 0.1973, 0.2819, 0.4467], ["Cl", "2i", 0.3254, 0.2682, 0.1524]], "relaxed_in": "r²SCAN+rVV10", "starting_structure": "a measured one from the Crystallography Open Database"}, "ground_state": {"method": "r²SCAN+rVV10", "program": "our DFT code", "energy_above_hull_meV_per_atom": 23, "magnetic_order": "none"}, "notes_on_the_results": {"notes": ["The remaining notes are on the crystal's structure and ground state.", "The crystal's relaxation moved far from the starting structure.", "Its volume ends 8% smaller than in the measured structure from which it began. The calculation leaves out thermal and zero-point expansion."]}, "run_times": {"this_property": ["Our DFT code, r²SCAN+rVV10 single point with Bader charges (50 atoms, 80 k-points): 34 s on 16 vCPUs (AMD EPYC)."]}}